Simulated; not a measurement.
{"formula": "Ba3AsP", "space_group": "P2_1/c", "property": "band gap under pressure", "method": {"name": "r²SCAN+rVV10, from cells of slightly less and more volume with the shape and atoms relaxed, at 0 K", "program": "dft", "known_error": "In our tests of r²SCAN on nine mostly stiff crystals without moments, the gap's dE/d ln V was on average 1.0 eV from the measured one and its dE/dP 7 meV per GPa, though a soft crystal's error per GPa can be many times that."}, "caution": "Some of these results are doubtful; see the notes after them.", "structure": {"cell": {"a": 9.278, "b": 8.899, "c": 9.068, "beta": 97.44}, "sites": [["Ba", "4e", 0.0706, 0.015, 0.231], ["Ba", "4e", 0.2888, 0.108, 0.5882], ["Ba", "4e", 0.3821, 0.6852, 0.5112], ["As", "4e", 0.0551, 0.7231, 0.0117], ["P", "4e", 0.4216, 0.0841, 0.2653]], "relaxed_in": "r²SCAN+rVV10", "starting_structure": "a calculated one from the Alexandria database"}, "values": {"gap_slope_with_pressure_meV_per_GPa": -41.8, "gap_slope_with_log_volume_eV": 1.23, "least_direct_gap_slope_with_log_volume_eV": -0.63, "hydrostatic_bulk_modulus_GPa": 29.5}, "ground_state": {"method": "r²SCAN+rVV10", "program": "dft", "energy_above_hull_meV_per_atom": 45, "band_gap_eV": 0.7, "magnetic_order": "none"}, "notes_on_the_results": {"notes": ["With 2% less and more volume (steps of 0.02 in ln V), and the shape and atoms relaxed, the pressure changes by +0.61 and −0.57 GPa, which is a bulk modulus of 29.5 GPa. Each 1% of volume changes a by 0.17%, b by 0.40% and c by 0.43%, and the angles too.", "The r²SCAN+rVV10 gap changes by −23 meV when squeezed and by +26 meV when stretched, so dE/d ln V is 1.23 eV and dE/dP is −41.8 meV per GPa.", "The least direct gap changes by +10 meV when squeezed and by −15 meV when stretched, so its dE/d ln V is −0.63 eV and its dE/dP is 21.2 meV per GPa.", "A slope of under 1 eV in the volume is within the method's error, so even its sign is unsure.", "The remaining notes are on the crystal's structure and ground state.", "At its size, the gap in r²SCAN+rVV10 is typically 20 to 40% too narrow, by our tests, and can be under half the real one."]}, "run_times": {"this_property": ["r²SCAN+rVV10 relaxation in a fixed cell, 9 runs (20 atoms, 54 k-points): from 10 s (1 step) to 49 s (5 steps) on 16 vCPUs, summing to 4.2 min.", "r²SCAN+rVV10 single point with band energies, 3 runs (20 atoms, 36 k-points, bands at 46 k-points): 16 to 20 s each on 16 vCPUs (AMD EPYC), summing to 55 s.", "Together these used 82 vCPU-minutes."]}}